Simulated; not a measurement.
{"material": "amorphous Si₃₈Zn₃₇B₂₅ oxide", "family": "silicate glasses and oxynitrides", "design": {"base": "B", "second": "Si", "second_percent": 38, "third": "Zn", "third_percent": 37, "fourth": null, "fourth_percent": 0, "nitrogen": 0}, "nominal_atomic_percent": {"B": 9.98, "O": 60.08, "Si": 15.17, "Zn": 14.77}, "method": "One cell of this glass, which learned potentials quenched from the melt and DFT then relaxed. One cell's values scatter about the glass's. Springs kept the hot anions from pairing. So fast a quench leaves more disorder than a real glass has, and the composition may really crystallise or unmix. VASP then calculated the cells in r²SCAN+rVV10 at one k-point, without spin. A cell counts as relaxed if no force is over 0.15 eV/Å. A learned potential proposes how the ions follow a strain or a field, and directions in which it slides are pinned. That can leave one cell's modulus a fifth too high. The moduli are Voigt's averages, an upper bound. Neighbours are counted within 1.32 times the cation's usual distance to its three nearest anions, and their means are over the cations. The mean bond length averages each kind of bond's median. The formation energy is from the elements' crystals and molecules, whose runs had their own cutoff and k-meshes, with no correction. The electrons' responses are plain r²SCAN's. The spectrum is of independent electrons on a finer mesh, with the empty bands raised by HSE06's shift. Tauc's line is fitted where α is 30,000 to 200,000 per cm, and no gap is given where it ends well below the cells' lowest transitions. The index is at 633 nm, from ε∞ in a finite field, with that spectrum's dispersion.", "check_against_measurements": {"summary": "Against measurements on dense films and bulk glasses of oxides and oxynitrides, this method's mean error, and its root-mean-square error in a change, were: density 1% low and 5% (45 cases); Young's modulus 18% low and 21% (29 cases); index 1% high and 3% (34 cases); dielectric constant κ 3% low and 37% (76 cases); Tauc gap 13% low and 23% (31 cases, and 1 with no value). Over amorphous materials of all sorts, they were 1% high and 2% for 50 bond lengths, and 1% high and 13% for 53 coordination numbers. No formation energy or thermal conductivity was compared.", "properties": {"density": {"bar": "met", "least_change_taken_as_resolved": "12%"}, "Young's modulus": {"bar": "missed, with an error in a change of 21% (23% among films), against a bar of 11% and 64% for predicting no change", "least_change_taken_as_resolved": "26%"}, "refractive index": {"bar": "missed, with an error in a change of 4.1% among films, against a bar of 3.5% and 19% for predicting no change", "least_change_taken_as_resolved": "7%"}, "dielectric constant κ": {"bar": "missed, with an error in a change of 37% (45% among films), against a bar of 15% and 90% for predicting no change", "least_change_taken_as_resolved": "57%"}, "Tauc gap": {"bar": "missed, with an error in a change of 23%, against a bar of 9% and 39% for predicting no change", "least_change_taken_as_resolved": "26%"}, "mean bond length": {"bar": "missed, with an error in a change of 2.7% among films, against a bar of 2% and 22% for predicting no change", "least_change_taken_as_resolved": "4%"}, "mean coordination number": {"bar": "missed, with an error in a change of 13% (15% among films), against a bar of 10% and 69% for predicting no change", "least_change_taken_as_resolved": "17%"}}}, "atoms_in_the_cell": {"B": 10, "O": 60, "Si": 15, "Zn": 15}, "density_g_per_cm3": 3.15, "youngs_modulus_gpa": 58.243, "mean_coordination": 3.825, "mean_bond_length_angstrom": 1.717, "formation_energy_ev_per_atom": -2.428, "static_dielectric_constant": 5.859, "refractive_index": 1.605, "tauc_gap_ev": 4.343, "bulk_modulus_gpa": 52.744, "shear_modulus_gpa": 22.13, "electronic_dielectric_constant": 2.535, "hse06_gap_between_levels_at_gamma_ev": 4.837, "failures": [], "structure_from_the_learned_potential": {"cubic_cell_side_angstrom": 10.989, "positions_angstrom": {"B": [[6.619, 6.126, 10.63], [1.38, 10.806, 0.896], [1.966, 4.078, 2.364], [2.148, 6.497, 3.073], [9.003, 5.252, 2.421], [0.884, 1.853, 10.544], [2.061, 5.384, 5.411], [9.982, 3.66, 7.471], [3.758, 4.595, 7.304], [2.442, 10.943, 8.377]], "O": [[7.467, 7.916, 2.998], [8.782, 0.156, 10.09], [6.881, 7.158, 0.474], [6.646, 2.53, 6.069], [4.454, 7.684, 9.02], [8.739, 1.169, 7.043], [4.587, 2.584, 4.485], [1.761, 2.83, 10.114], [1.208, 10.745, 7.745], [1.005, 6.86, 8.599], [3.281, 5.403, 6.286], [8.587, 9.02, 0.789], [10.664, 2.48, 4.501], [1.9, 1.816, 5.904], [0.197, 3.413, 6.934], [3.589, 10.805, 5.625], [9.89, 7.104, 7.197], [5.294, 5.703, 10.501], [5.105, 4.586, 7.456], [6.182, 10.719, 5.021], [3.855, 7.757, 0.605], [8.898, 5.251, 3.767], [0.335, 10.888, 1.76], [5.217, 9.613, 7.311], [2.159, 7.771, 2.594], [2.557, 6.339, 4.367], [9.046, 6.382, 1.641], [4.854, 1.493, 2.125], [3.233, 3.595, 2.457], [2.983, 1.199, 8.474], [5.665, 9.905, 9.911], [7.29, 2.671, 8.688], [9.095, 4.015, 1.734], [8.249, 8.941, 8.302], [9.178, 1.313, 2.089], [1.232, 8.369, 6.515], [8.009, 8.101, 5.676], [1.259, 7.831, 0.075], [1.433, 0.602, 10.749], [10.016, 9.688, 6.643], [10.977, 5.572, 10.599], [4.512, 2.84, 9.943], [3.123, 9.861, 8.833], [1.055, 10.542, 5.065], [2.418, 9.937, 1.081], [0.896, 5.862, 6.077], [4.945, 8.546, 4.908], [7.469, 5.426, 9.853], [1.748, 5.456, 2.28], [1.751, 4.123, 4.826], [8.83, 3.703, 6.631], [10.585, 2.184, 10.82], [0.918, 3.266, 2.05], [2.574, 1.155, 3.478], [7.31, 2.484, 0.601], [9.793, 3.792, 8.792], [7.5, 2.753, 3.423], [2.738, 5.87, 10.191], [2.918, 3.817, 8.04], [5.941, 5.679, 4.732]], "Si": [[1.232, 6.502, 10.134], [8.186, 2.57, 1.965], [0.539, 7.02, 7.08], [2.42, 8.338, 1.105], [0.652, 9.866, 6.488], [3.085, 2.654, 9.163], [8.04, 7.689, 1.516], [8.936, 8.412, 6.948], [2.329, 0.576, 4.985], [4.932, 9.918, 5.755], [4.67, 9.319, 8.82], [3.825, 2.225, 3.112], [0.85, 2.979, 5.523], [7.791, 2.432, 7.163], [4.08, 6.788, 10.312]], "Zn": [[9.312, 5.401, 9.648], [6.912, 9.109, 4.319], [8.954, 3.451, 4.627], [7.492, 9.574, 10.127], [10.88, 3.962, 0.605], [5.381, 2.087, 0.462], [8.67, 2.128, 10.003], [4.419, 6.734, 5.098], [5.552, 4.025, 5.496], [5.95, 4.016, 9.08], [9.046, 10.797, 8.225], [0.067, 1.598, 2.766], [6.27, 1.538, 4.397], [9.565, 10.794, 0.863], [7.608, 6.501, 4.548]]}}, "structure_relaxed_by_dft": {"cubic_cell_side_angstrom": 10.92, "positions_angstrom": {"B": [[6.731, 6.138, 10.534], [1.388, 10.745, 0.821], [1.923, 4.055, 2.246], [2.099, 6.485, 2.965], [9.009, 5.226, 2.447], [0.825, 1.847, 10.401], [1.973, 5.391, 5.291], [9.906, 3.663, 7.418], [3.675, 4.635, 7.226], [2.39, 10.874, 8.379]], "O": [[7.483, 7.838, 3.07], [8.641, 0.176, 10.076], [6.927, 7.109, 0.541], [6.534, 2.473, 6.063], [4.47, 7.632, 9.023], [8.677, 1.175, 7.051], [4.511, 2.516, 4.429], [1.709, 2.828, 9.999], [1.143, 10.709, 7.753], [1.303, 6.531, 8.434], [3.15, 5.462, 6.241], [8.576, 8.998, 0.868], [10.606, 2.409, 4.464], [1.904, 1.79, 5.872], [0.186, 3.411, 6.869], [3.55, 10.684, 5.548], [9.895, 7.013, 7.498], [5.407, 5.642, 10.445], [5.027, 4.662, 7.365], [6.181, 10.619, 5.034], [3.93, 7.681, 0.673], [8.912, 5.182, 3.795], [0.369, 10.824, 1.717], [5.176, 9.621, 7.339], [2.071, 7.766, 2.495], [2.507, 6.322, 4.258], [9.122, 6.382, 1.713], [4.785, 1.418, 2.069], [3.176, 3.531, 2.376], [2.988, 1.177, 8.415], [5.568, 9.899, 9.95], [7.198, 2.722, 8.649], [9.003, 4.017, 1.712], [8.135, 8.823, 8.384], [9.119, 1.339, 2.084], [1.217, 8.324, 6.585], [8.009, 7.873, 5.779], [1.404, 7.809, 10.81], [1.377, 0.586, 10.585], [9.902, 9.554, 6.695], [0.021, 5.61, 10.472], [4.46, 2.865, 9.855], [3.05, 9.77, 8.825], [0.988, 10.452, 5.079], [2.462, 9.913, 0.995], [0.75, 5.891, 5.873], [4.967, 8.441, 4.98], [7.569, 5.584, 9.659], [1.741, 5.438, 2.164], [1.725, 4.097, 4.756], [8.739, 3.682, 6.571], [10.46, 2.171, 10.684], [0.851, 3.275, 1.94], [2.487, 1.119, 3.432], [7.214, 2.493, 0.607], [9.719, 3.87, 8.721], [7.416, 2.737, 3.422], [2.852, 5.729, 10.235], [2.869, 3.791, 7.924], [5.858, 5.587, 4.628]], "Si": [[1.366, 6.381, 10.029], [8.103, 2.578, 1.959], [0.601, 6.916, 7.065], [2.467, 8.314, 1.028], [0.598, 9.804, 6.519], [3.047, 2.652, 9.067], [8.075, 7.648, 1.588], [8.869, 8.27, 7.071], [2.28, 0.535, 4.949], [4.909, 9.846, 5.768], [4.614, 9.279, 8.834], [3.757, 2.166, 3.048], [0.851, 2.945, 5.478], [7.704, 2.43, 7.135], [4.16, 6.701, 10.315]], "Zn": [[9.398, 5.685, 9.234], [6.933, 8.968, 4.434], [8.909, 3.371, 4.602], [7.38, 9.526, 10.213], [10.714, 3.983, 0.478], [5.309, 2.045, 0.41], [8.545, 2.156, 9.959], [4.363, 6.662, 5.068], [5.471, 3.955, 5.428], [5.877, 4.092, 8.996], [8.868, 10.71, 8.23], [0.1, 1.606, 2.709], [6.213, 1.488, 4.368], [9.508, 10.754, 0.873], [7.554, 6.359, 4.554]]}}, "run_times": ["melt and quench on the learned potential PET-MAD-S 1.6 (with VASP's single points, to correct its pressure), 6 runs (98 to 103 atoms): 8,850 to 9,906 s each on 4 vCPUs (AMD EPYC).", "r²SCAN+rVV10 relaxation in VASP, 6 runs (98 to 103 atoms): 556 to 5,336 s each on 16 vCPUs (AMD EPYC, Intel Xeon).", "r²SCAN response to a field in VASP, 4 runs (98 to 100 atoms): 1,066 to 3,053 s each on 16 vCPUs (AMD EPYC, Intel Xeon).", "r²SCAN response to a field in VASP (again, by damped steps, as the Born charges had missed their sum rule) (100 atoms): 2,577 s on 16 vCPUs (AMD EPYC).", "r²SCAN+rVV10 force constants in VASP, 4 runs (98 to 100 atoms): 1,137 to 1,761 s each on 16 vCPUs (AMD EPYC, Intel Xeon).", "r²SCAN+rVV10 elastic constants in VASP, 6 runs (98 to 103 atoms): 1,944 to 3,958 s each on 16 vCPUs (AMD EPYC, Intel Xeon).", "HSE06 levels in VASP, 4 runs (98 to 100 atoms): 193 to 255 s each on 16 vCPUs (AMD EPYC, Intel Xeon).", "r²SCAN optical spectrum in VASP, 4 runs (98 to 100 atoms): 350 to 934 s each on 16 vCPUs (AMD EPYC, Intel Xeon)."]}